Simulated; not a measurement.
{"formula": "Te2O3F2", "space_group": "P-1", "property": "shifts of the vibrations at Γ with pressure", "method": {"name": "harmonic modes at Γ, from force constants by displacements in r²SCAN+rVV10, in cells with 2% less and more volume, with the shape and atoms relaxed", "program": "The DFT code, with our own scripts for the modes and their slopes", "known_error": "In our tests on 14 insulators without moments, half of 62 measured slopes, all under 10 cm⁻¹ per GPa, were met within 0.4, and nine in ten within 1.1."}, "notes": ["A Grüneisen parameter is −d ln ν/d ln V, and a slope is that times the frequency over the bulk modulus, both at zero pressure and 0 K.", "In our tests, two codes' Grüneisen parameters differed by up to 0.15 for lines above 170 cm⁻¹, and mostly by up to 0.4 for those from 90 to 150, and none under 90 was compared. For a line near 90 cm⁻¹ that pressure softens fast, they were −5.9 and −4.4.", "Polar modes are taken at their transverse frequencies.", "The cell's angles change too, so the axes' changes needn't add up to the volume's.", "The values leave out spin–orbit coupling.", "The remaining notes are on the crystal's structure and ground state.", "The gap in r²SCAN+rVV10 is typically 20 to 30% too narrow, by our tests."], "structure": {"cell": {"a": 5.073, "b": 6.225, "c": 6.821, "alpha": 98.32, "beta": 110.6, "gamma": 92.58}, "sites": [["Te", "2i", 0.1189, 0.4026, 0.2151], ["Te", "2i", 0.364, 0.0279, 0.7552], ["O", "2i", 0.0104, 0.8726, 0.7044], ["O", "2i", 0.14, 0.6838, 0.0665], ["O", "2i", 0.3874, 0.1504, 0.0699], ["F", "2i", 0.1762, 0.4606, 0.708], ["F", "2i", 0.3897, 0.8019, 0.5224]], "relaxed_in": "r²SCAN+rVV10", "starting_structure": "a calculated one from the Materials Project"}, "values": {"highest_mode_slope_cm-1_per_GPa": -0.8, "highest_mode_gruneisen_parameter": -0.04, "least_gruneisen_parameter_of_modes_from_50_cm-1": -0.54, "modes": [{"frequency_cm-1": 78, "symmetry": "Ag", "allowed_in": "Raman", "gruneisen_parameter": 0.8, "slope_cm-1_per_GPa": 2.0, "kinetic_energy_and_motion": "Te 90%"}, {"frequency_cm-1": 85, "symmetry": "Au", "allowed_in": "infrared", "gruneisen_parameter": 1.1, "slope_cm-1_per_GPa": 2.9, "kinetic_energy_and_motion": "Te 77%, F 15%"}, {"frequency_cm-1": 92, "symmetry": "Ag", "allowed_in": "Raman", "gruneisen_parameter": 1.7, "slope_cm-1_per_GPa": 4.7, "kinetic_energy_and_motion": "Te 71%, F 19%"}, {"frequency_cm-1": 96, "symmetry": "Au", "allowed_in": "infrared", "gruneisen_parameter": 2.3, "slope_cm-1_per_GPa": 6.6, "kinetic_energy_and_motion": "Te 61%, F 20%, O 19%"}, {"frequency_cm-1": 127, "symmetry": "Ag", "allowed_in": "Raman", "gruneisen_parameter": 1.3, "slope_cm-1_per_GPa": 4.8, "kinetic_energy_and_motion": "Te 71%, F 25%"}, {"frequency_cm-1": 140, "symmetry": "Ag", "allowed_in": "Raman", "gruneisen_parameter": 1.5, "slope_cm-1_per_GPa": 6.2, "kinetic_energy_and_motion": "F 42%, Te 37%, O 21%"}, {"frequency_cm-1": 140, "symmetry": "Au", "allowed_in": "infrared", "gruneisen_parameter": 1.4, "slope_cm-1_per_GPa": 5.9, "kinetic_energy_and_motion": "F 48%, Te 34%, O 17%"}, {"frequency_cm-1": 145, "symmetry": "Au", "allowed_in": "infrared", "gruneisen_parameter": 1.2, "slope_cm-1_per_GPa": 5.1, "kinetic_energy_and_motion": "F 54%, Te 34%"}, {"frequency_cm-1": 162, "symmetry": "Ag", "allowed_in": "Raman", "gruneisen_parameter": 0.9, "slope_cm-1_per_GPa": 4.5, "kinetic_energy_and_motion": "F 51%, O 38%"}, {"frequency_cm-1": 176, "symmetry": "Au", "allowed_in": "infrared", "gruneisen_parameter": 1.17, "slope_cm-1_per_GPa": 6.2, "kinetic_energy_and_motion": "F 48%, O 33%, Te 19%"}, {"frequency_cm-1": 180, "symmetry": "Ag", "allowed_in": "Raman", "gruneisen_parameter": 1.04, "slope_cm-1_per_GPa": 5.7, "kinetic_energy_and_motion": "F 57%, Te 31%"}, {"frequency_cm-1": 193, "symmetry": "Ag", "allowed_in": "Raman", "gruneisen_parameter": 0.8, "slope_cm-1_per_GPa": 4.6, "kinetic_energy_and_motion": "F 54%, Te 32%"}, {"frequency_cm-1": 197, "symmetry": "Au", "allowed_in": "infrared", "gruneisen_parameter": 1.21, "slope_cm-1_per_GPa": 7.2, "kinetic_energy_and_motion": "F 88%"}, {"frequency_cm-1": 198, "symmetry": "Ag", "allowed_in": "Raman", "gruneisen_parameter": 0.54, "slope_cm-1_per_GPa": 3.2, "kinetic_energy_and_motion": "Te 48%, O 33%, F 19%"}, {"frequency_cm-1": 210, "symmetry": "Au", "allowed_in": "infrared", "gruneisen_parameter": 0.64, "slope_cm-1_per_GPa": 4.1, "kinetic_energy_and_motion": "F 60%, O 26%"}, {"frequency_cm-1": 235, "symmetry": "Ag", "allowed_in": "Raman", "gruneisen_parameter": 0.39, "slope_cm-1_per_GPa": 2.8, "kinetic_energy_and_motion": "O 55%, F 31%"}, {"frequency_cm-1": 248, "symmetry": "Ag", "allowed_in": "Raman", "gruneisen_parameter": 0.52, "slope_cm-1_per_GPa": 3.9, "kinetic_energy_and_motion": "Te 44%, F 42%"}, {"frequency_cm-1": 256, "symmetry": "Ag", "allowed_in": "Raman", "gruneisen_parameter": 0.19, "slope_cm-1_per_GPa": 1.5, "kinetic_energy_and_motion": "Te 72%"}, {"frequency_cm-1": 280, "symmetry": "Ag", "allowed_in": "Raman", "gruneisen_parameter": 0.76, "slope_cm-1_per_GPa": 6.4, "kinetic_energy_and_motion": "O 50%, F 38%"}, {"frequency_cm-1": 282, "symmetry": "Au", "allowed_in": "infrared", "gruneisen_parameter": 0.12, "slope_cm-1_per_GPa": 1.0, "kinetic_energy_and_motion": "O 66%, Te 26%"}, {"frequency_cm-1": 299, "symmetry": "Au", "allowed_in": "infrared", "gruneisen_parameter": 0.07, "slope_cm-1_per_GPa": 0.6, "kinetic_energy_and_motion": "O 74%, Te 19%; stretches Te–O"}, {"frequency_cm-1": 318, "symmetry": "Au", "allowed_in": "infrared", "gruneisen_parameter": 0.26, "slope_cm-1_per_GPa": 2.5, "kinetic_energy_and_motion": "O 70%, F 20%"}, {"frequency_cm-1": 334, "symmetry": "Ag", "allowed_in": "Raman", "gruneisen_parameter": 0.48, "slope_cm-1_per_GPa": 4.8, "kinetic_energy_and_motion": "O 70%, Te 16%"}, {"frequency_cm-1": 337, "symmetry": "Au", "allowed_in": "infrared", "gruneisen_parameter": 0.25, "slope_cm-1_per_GPa": 2.5, "kinetic_energy_and_motion": "O 77%, F 16%"}, {"frequency_cm-1": 365, "symmetry": "Au", "allowed_in": "infrared", "gruneisen_parameter": -0.27, "slope_cm-1_per_GPa": -2.9, "kinetic_energy_and_motion": "O 41%, F 37%, Te 21%"}, {"frequency_cm-1": 396, "symmetry": "Ag", "allowed_in": "Raman", "gruneisen_parameter": 0.38, "slope_cm-1_per_GPa": 4.5, "kinetic_energy_and_motion": "O 80%"}, {"frequency_cm-1": 432, "symmetry": "Ag", "allowed_in": "Raman", "gruneisen_parameter": -0.22, "slope_cm-1_per_GPa": -2.9, "kinetic_energy_and_motion": "F 86%; stretches Te–F"}, {"frequency_cm-1": 434, "symmetry": "Au", "allowed_in": "infrared", "gruneisen_parameter": 0.13, "slope_cm-1_per_GPa": 1.7, "kinetic_energy_and_motion": "O 77%, F 18%"}, {"frequency_cm-1": 446, "symmetry": "Au", "allowed_in": "infrared", "gruneisen_parameter": -0.13, "slope_cm-1_per_GPa": -1.7, "kinetic_energy_and_motion": "F 51%, O 46%"}, {"frequency_cm-1": 467, "symmetry": "Ag", "allowed_in": "Raman", "gruneisen_parameter": 0.1, "slope_cm-1_per_GPa": 1.4, "kinetic_energy_and_motion": "O 90%; stretches Te–O"}, {"frequency_cm-1": 502, "symmetry": "Ag", "allowed_in": "Raman", "gruneisen_parameter": -0.54, "slope_cm-1_per_GPa": -8.1, "kinetic_energy_and_motion": "F 73%, O 18%; stretches Te–F"}, {"frequency_cm-1": 508, "symmetry": "Au", "allowed_in": "infrared", "gruneisen_parameter": -0.38, "slope_cm-1_per_GPa": -5.8, "kinetic_energy_and_motion": "F 66%, O 24%; stretches Te–F"}, {"frequency_cm-1": 521, "symmetry": "Ag", "allowed_in": "Raman", "gruneisen_parameter": 0.37, "slope_cm-1_per_GPa": 5.7, "kinetic_energy_and_motion": "O 85%; stretches Te–O"}, {"frequency_cm-1": 596, "symmetry": "Au", "allowed_in": "infrared", "gruneisen_parameter": 0.05, "slope_cm-1_per_GPa": 0.8, "kinetic_energy_and_motion": "O 87%; stretches Te–O"}, {"frequency_cm-1": 640, "symmetry": "Ag", "allowed_in": "Raman", "gruneisen_parameter": -0.02, "slope_cm-1_per_GPa": -0.4, "kinetic_energy_and_motion": "O 93%; stretches Te–O"}, {"frequency_cm-1": 686, "symmetry": "Ag", "allowed_in": "Raman", "gruneisen_parameter": 0.0, "slope_cm-1_per_GPa": 0.1, "kinetic_energy_and_motion": "O 95%; stretches Te–O"}, {"frequency_cm-1": 688, "symmetry": "Au", "allowed_in": "infrared", "gruneisen_parameter": -0.02, "slope_cm-1_per_GPa": -0.4, "kinetic_energy_and_motion": "O 86%; stretches Te–O"}, {"frequency_cm-1": 715, "symmetry": "Ag", "allowed_in": "Raman", "gruneisen_parameter": 0.08, "slope_cm-1_per_GPa": 1.8, "kinetic_energy_and_motion": "O 94%; stretches Te–O"}, {"frequency_cm-1": 733, "symmetry": "Au", "allowed_in": "infrared", "gruneisen_parameter": -0.04, "slope_cm-1_per_GPa": -0.8, "kinetic_energy_and_motion": "O 91%; stretches Te–O"}], "bulk_modulus_GPa": 33, "percent_change_of_axes_for_1_percent_of_volume": {"a": 0.44, "b": 0.24, "c": 0.28}}, "ground_state": {"method": "r²SCAN+rVV10", "program": "dft", "energy_above_hull_meV_per_atom": 0, "magnetic_order": "none"}, "notes_on_the_results": {"notes": ["A separate calculation of its harmonic spectrum, by frozen waves, found no imaginary mode at its own wavevectors."]}, "run_times": {"this_property": ["r²SCAN+rVV10 relaxation in a fixed cell, 11 runs (14 atoms, 210 k-points): from 11 s (1 step) to 38 s (6 steps) on 16 vCPUs (AMD EPYC), summing to 4.7 min.", "r²SCAN+rVV10 finite-difference Γ-point phonons with their ground state, 3 runs (14 atoms, 48 k-points): 91 s to 1.9 min each on 16 vCPUs (AMD EPYC), summing to 5.0 min.", "Together these used 2.6 vCPU-hours."]}}